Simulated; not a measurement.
{"formula": "Au2SnSb", "space_group": "P4/mmm", "property": "Mössbauer parameters", "of": {"nucleus": "197Au"}, "method": {"name": "r²SCAN", "program": "dft", "known_error": "Those of linear gold(I) were 11 to 38% too small, and those of square-planar gold(III) up to 1.9 mm/s off, most of all where the measured one is near zero."}, "notes": ["Spin–orbit coupling is left out, which can move the gradients at and beside Au, Sn and Sb. In our tests it moved some heavy elements' by next to nothing, and Bi's in Bi₂Se₃ by over half.", "The line was fitted to shifts from −1.47 to +2.45 mm/s, so one outside that range may be further off."], "values": {"sites": {"Au1": {"isomer_shift_mm_per_s": null, "quadrupole_splitting_mm_per_s": 0.86, "Vzz_1e21_V_per_m2": 8.09, "asymmetry": 0, "Vzz_axis": "along c (towards a neighbouring Sn)"}, "Au2": {"isomer_shift_mm_per_s": null, "quadrupole_splitting_mm_per_s": -0.53, "Vzz_1e21_V_per_m2": -4.98, "asymmetry": 0, "Vzz_axis": "along c (towards a neighbouring Sb)"}}}, "structure": {"cell": {"a": 4.025, "c": 5.704}, "sites": [["Au", "1a", 0, 0, 0], ["Au", "1d", 0.5, 0.5, 0.5], ["Sn", "1b", 0, 0, 0.5], ["Sb", "1c", 0.5, 0.5, 0]], "relaxed_in": "r²SCAN", "starting_structure": "a calculated one from the Alexandria database"}, "ground_state": {"method": "r²SCAN", "program": "dft", "energy_above_hull_meV_per_atom": 30, "magnetic_order": "none"}, "notes_on_the_results": {"notes": ["The parameters are for atoms at rest. Velocities are for the γ ray of 77.3 keV. The splitting has the sign of eQVzz, for the ground level's tabulated quadrupole moment Q of +547 mb (Stone, IAEA, INDC(NDS)-0833, 2021). A site's number counts its element's sites in the structure's order.", "At Au1 the isomer shift comes out as +4.25 mm/s.", "At Au2 the isomer shift comes out as +4.69 mm/s.", "By Löwdin's projections in the DFT code, Au1's d orbitals hold 9.61 electrons, and dxy + dx²−y² − (dxz + dyz)/2 − dz² is 0.00, with z along the axis of Vzz; Au2's d orbitals hold 9.62 electrons, and dxy + dx²−y² − (dxz + dyz)/2 − dz² is 0.00, with z along the axis of Vzz. These counts move charge from anions to cations, so they compare only between sites with like neighbours, and to about 0.03 electron. A positive imbalance makes Vzz more positive, but uneven p orbitals, which aren't counted, often outweigh it.", "The isomer shift is against a source in Pt, from the density at the nucleus by a straight line that is fitted to the measured shifts of 12 sites. It misses those by nearly a fifth of their range, so the shift isn't given as a value.", "The remaining notes are on the crystal's structure and ground state.", "The crystal's relaxation began in space group Pmc2_1 with 8 atoms in the primitive cell, and ended within 0.03 Å of the higher symmetry of space group P4/mmm."]}, "run_times": {"this_property": ["r²SCAN single point with electric field gradients (4 atoms, 10,976 k-points): 79 s on 4 vCPUs (Intel Xeon).", "r²SCAN single point with electric field gradients on a coarser k-mesh as a check (4 atoms, 4,000 k-points): 62 s on 4 vCPUs (Intel Xeon).", "r²SCAN single point (4 atoms, 2,268 k-points): 19 s on 4 vCPUs (AMD EPYC).", "Together these used 11 vCPU-minutes."]}}